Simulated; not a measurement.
{"layers_of": "Cp", "formula": "C5H5", "series": "Only the coverage changes.", "abbreviations": {"Cp": "cyclopentadienyl, C5H5"}, "face": "η₂-CuAl(001)", "about": "Part of a network of reactions for the thermal atomic layer deposition of CuAl on itself. The slab was cut from the crystal at rev-vdW-DF2's lattice (a = 12.064, b = 4.085, c = 6.914 Å), and is 11.3 Å thick, with its lowest 70% of atoms held and Al and Cu outermost. That cell is monoclinic, with β = 124.9°. In rev-vdW-DF2 it had the lowest surface energy of 43 endings of 6 low-index faces that aren't polar, each in its smallest cell, at chemical potentials midway between those of the film's equilibria with its two neighbouring solids. In rev-vdW-DF2's tests of this slab with Cl, CO and an adatom, a finer k-mesh than the energies' moved an energy of adsorption by up to 0.02 eV (1.6%), a wider cell (where the site was the same) by 0.01 eV (1.1%), and more held layers by 0.05 eV (3.6%), where the percentages are of those energies' mean size. The film is taken to be this form of the crystal, though it may grow in another, or be amorphous.", "method": "Plane-wave PAW DFT in our DFT code. rev-vdW-DF2 made the structures and vibrations, from starts that learned potentials proposed, and r²SCAN+rVV10, optB88-vdW and RPBE are single points on those structures. optB88-vdW is close kin to rev-vdW-DF2, so their agreement shows little. RPBE has no dispersion, so it binds large fragments too weakly, to the slab and to each other. A star marks what is adsorbed. Energies are electronic, with no zero-point energy unless they say so. PET-MAD ran with D3 dispersion. The slab is Al72Cu66, with its lowest 96 atoms held, in a cell of 1.48 nm² by 30 Å, with a dipole correction. Its k-mesh is 2×2 shifted for structures and 3×3 shifted for energies, which are extrapolated from a Gaussian smearing of 0.2 eV. Each energy had a search for lower electronic states. rev-vdW-DF2's also tested for a magnet, and the other methods have spin only where it found one. Each layer is the lowest that was found with every copy whole and touching the slab, and with no atom of the slab over about 1.8 Å from its site. It has to repeat with the cell, so an order that doesn't fit is missed. Copies may not come within bonding distance, of about 1.25 single bonds, except by metal, Si or B atoms, or as bare P. Nothing here tests a layer against breaking up, or against a compound of the film. The cell holds only a few copies, and some counts can't pack evenly in it. So where the binding jumps, and by how much, depends on the cell as well as on the ligand. ", "known_errors": ["Against 9 binding energies of H, O and small molecules on Ru, Rh and Ir, derived from measurements, the mean absolute error was 0.33 eV (29% of the mean size) in rev-vdW-DF2, 0.49 (43%) in r²SCAN+rVV10, 0.33 (29%) in optB88-vdW and 0.29 (25%) in RPBE. In rev-vdW-DF2, all of them were too strong. RPBE's error is mostly that of NH₃ and two alkanes, which it binds too weakly or not at all. In rev-vdW-DF2, 7 differences between them of over 0.2 eV (0.61 on average) were 25% off, and 100% had the right sign. So rev-vdW-DF2 missed our pass mark (0.2 eV and 25%, with differences under 50% off and 85% right in sign). Trends between faces are barely tested. No measured case had a halogen, a precursor or a large ligand, or was on Mo or a compound.", "Against the 7 densest layers seen in vacuum on Ru and Rh, the mean absolute error was 0.10 of a layer (17% of the mean size) in rev-vdW-DF2, 0.14 (23%) in r²SCAN+rVV10, 0.10 (17%) in optB88-vdW and 0.08 (14%) in RPBE. Ours end where one more molecule binds by under 30 kT, partly at assumed temperatures, and Cl's and Br's were 56% and 31% too dense in rev-vdW-DF2, though slow sticking may limit the measured ones. Against 2 measured falls of binding with coverage on Ru, the mean absolute error was 0.18 eV (41% of the mean size) in rev-vdW-DF2, 0.15 (34%) in r²SCAN+rVV10, 0.18 (40%) in optB88-vdW and 0.07 (16%) in RPBE. So rev-vdW-DF2 met our pass mark (20% in the layers, and 0.2 eV and 50% in the falls). No measured case was of a large ligand, or on Mo or a compound.", "For 42 random fragments and faces, a search twice as long from another seed differed by 0.010 eV a copy on average over 216 counts (4% of their mean change with coverage), and 0.24 at worst, where no atom of the slab had moved by over 0.8 Å. Where one had, it was 0.037 eV a copy on average over 69 counts (11% of their mean change with coverage), and 0.23 at worst.", "In 54 random cases with no spin in the narrower cells, VASP's r²SCAN+rVV10 gave the changes in a copy's mean energy with coverage within 0.011 eV of this program's on average (2.4% of their mean size), and 0.05 eV at worst."], "search": "At each count the learned potential PET-MAD began 64 to 96 relaxations, of ordered and random arrangements and of changes to the lowest. Another learned potential also ranked the lowest, with short anneals. DFT relaxed up to 5 of each count, and a lower one may exist.", "reaction": "5 CH4(g) → (Cp)* + 7.5 H2(g)", "how_to_read": "A further copy's energy is the mean for those added since the row before. Structures have z from the clean slab's highest atom, and leave out H. Distances between copies leave out H.", "clean_face_in_rev-vdW-DF2": {"sides_Å": [[12.74, 0.0], [-3.93, 11.61]], "repeats_of_its_smallest_cell": 6, "work_function_eV": 4.1, "highest_atoms_Å": "Cu 5.43 1.84 -1.24; Cu 4.12 5.71 -1.24; Cu 11.80 1.84 -1.24; Cu 2.81 9.58 -1.24; Cu 10.49 5.71 -1.24; Cu 9.18 9.58 -1.24; Cu 1.22 0.41 -1.15; Cu -0.09 4.28 -1.15; Cu 7.58 0.41 -1.15; Cu -1.40 8.15 -1.15; Cu 6.27 4.28 -1.15; Cu 4.96 8.15 -1.15; Al 1.36 11.24 -0.17; Al 3.98 3.50 -0.17; Al 7.73 11.24 -0.17; Al 2.67 7.37 -0.17; Al 10.35 3.51 -0.17; Al 9.05 7.38 -0.16; Cu 3.32 1.12 -0.03; Cu 2.01 4.99 -0.03; Cu 9.69 1.12 -0.03; Cu 0.70 8.86 -0.03; Cu 8.38 5.00 -0.03; Cu 7.07 8.86 -0.03; Al -1.30 10.34 0.00; Al 1.32 2.60 0.00; Al 5.07 10.34 0.00; Al 0.01 6.47 0.00; Al 7.69 2.60 0.00; Al 6.38 6.47 0.00"}, "layers": [{"copies": 1, "per_nm²": 0.7, "each_further_copy_eV": {"rev-vdW-DF2": 4.79, "r²SCAN+rVV10": 5.5, "optB88-vdW": 4.69, "RPBE": 6.17, "range": "1.48 eV, 28% of their mean size (0.81 eV without RPBE)", "signs": "agree"}, "in_rev-vdW-DF2": {"copies_by_their_bonds": {"C to 1 Al": 1}, "bonds_to_the_slab_Å": {"C–Al": "2.16"}, "mean_bader_charge_e": -0.72, "work_function_eV": 3.91, "largest_move_of_a_slab_atom_Å": 0.3, "structure_Å": "C 6.31 1.18 2.50; C 4.94 1.10 2.68; C 4.39 2.42 2.59; C 5.43 3.31 2.29; C 6.67 2.55 2.20"}}, {"copies": 2, "per_nm²": 1.4, "each_further_copy_eV": {"rev-vdW-DF2": 4.94, "r²SCAN+rVV10": 5.7, "optB88-vdW": 4.81, "RPBE": 6.29, "range": "1.48 eV, 27% of their mean size (0.89 eV without RPBE)", "signs": "agree"}, "mean_of_all_copies_eV": {"rev-vdW-DF2": 4.86, "r²SCAN+rVV10": 5.6, "optB88-vdW": 4.75, "RPBE": 6.23}, "in_rev-vdW-DF2": {"copies_by_their_bonds": {"C to 1 Al (×2)": 2}, "bonds_to_the_slab_Å": {"C–Al": "2.21 to 2.42"}, "to_the_nearest_other_copy_Å": "4.22", "mean_bader_charge_e": -0.75, "work_function_eV": 3.81, "largest_move_of_a_slab_atom_Å": 0.39, "structure_Å": "C 6.78 5.39 2.71; C 5.46 5.62 2.25; C 4.80 4.31 2.18; C 5.76 3.35 2.60; C 6.97 4.00 2.87; C 0.64 3.97 2.85; C 0.39 5.36 2.71; C -0.93 5.54 2.27; C -1.55 4.22 2.17; C -0.54 3.28 2.57"}}, {"copies": 3, "per_nm²": 2.0, "each_further_copy_eV": {"rev-vdW-DF2": 4.92, "r²SCAN+rVV10": 5.64, "optB88-vdW": 4.78, "RPBE": 6.43, "range": "1.65 eV, 30% of their mean size (0.86 eV without RPBE)", "signs": "agree"}, "mean_of_all_copies_eV": {"rev-vdW-DF2": 4.88, "r²SCAN+rVV10": 5.62, "optB88-vdW": 4.76, "RPBE": 6.3}, "in_rev-vdW-DF2": {"copies_by_their_bonds": {"C to 1 Al (×2)": 2, "C to 1 Al": 1}, "bonds_to_the_slab_Å": {"C–Al": "2.19 to 2.45"}, "to_the_nearest_other_copy_Å": "4.10", "mean_bader_charge_e": -0.75, "work_function_eV": 3.86, "largest_move_of_a_slab_atom_Å": 0.4, "structure_Å": "C 6.88 4.91 2.68; C 5.85 5.88 2.37; C 4.61 5.15 2.32; C 4.90 3.77 2.44; C 6.32 3.65 2.69; C 0.68 4.12 2.84; C 0.26 5.48 2.69; C -1.08 5.49 2.29; C -1.54 4.11 2.18; C -0.41 3.30 2.57; C 2.09 11.02 2.39; C 1.98 9.58 2.59; C 3.25 9.04 2.59; C 4.21 10.10 2.39; C 3.47 11.32 2.36"}}, {"copies": 4, "per_nm²": 2.7, "each_further_copy_eV": {"rev-vdW-DF2": 5.01, "r²SCAN+rVV10": 5.78, "optB88-vdW": 4.84, "RPBE": 6.57, "range": "1.73 eV, 31% of their mean size (0.94 eV without RPBE)", "signs": "agree"}, "mean_of_all_copies_eV": {"rev-vdW-DF2": 4.91, "r²SCAN+rVV10": 5.66, "optB88-vdW": 4.78, "RPBE": 6.36}, "in_rev-vdW-DF2": {"copies_by_their_bonds": {"C to 1 Al (×2)": 3, "C to 1 Al": 1}, "bonds_to_the_slab_Å": {"C–Al": "2.17 to 2.44"}, "to_the_nearest_other_copy_Å": "3.81 to 4.06", "mean_bader_charge_e": -0.75, "work_function_eV": 3.94, "largest_move_of_a_slab_atom_Å": 0.41, "structure_Å": "C -1.01 2.41 2.64; C -1.56 1.14 2.59; C -0.49 0.19 2.32; C 0.73 0.94 2.33; C 0.41 2.31 2.45; C 5.79 6.81 2.54; C 4.49 6.33 2.33; C 3.58 7.44 2.32; C 4.37 8.60 2.67; C 5.70 8.23 2.79; C 5.13 0.58 2.60; C 6.48 0.58 2.24; C 6.94 1.96 2.21; C 5.80 2.76 2.61; C 4.70 1.93 2.79; C -0.68 6.70 2.44; C -0.59 8.12 2.69; C -1.85 8.67 2.63; C -2.80 7.61 2.36; C -2.07 6.40 2.33"}}, {"copies": 5, "per_nm²": 3.4, "each_further_copy_eV": {"rev-vdW-DF2": 6.18, "r²SCAN+rVV10": 6.89, "optB88-vdW": 6.04, "RPBE": 7.73, "range": "1.69 eV, 25% of their mean size (0.85 eV without RPBE)", "signs": "agree"}, "mean_of_all_copies_eV": {"rev-vdW-DF2": 5.17, "r²SCAN+rVV10": 5.9, "optB88-vdW": 5.03, "RPBE": 6.64}, "in_rev-vdW-DF2": {"copies_by_their_bonds": {"C to 1 Al": 4, "C to 1 Al (×2)": 1}, "bonds_to_the_slab_Å": {"C–Al": "2.06 to 2.41"}, "to_the_nearest_other_copy_Å": "3.25 to 3.89", "mean_bader_charge_e": -0.7, "work_function_eV": 4.25, "largest_move_of_a_slab_atom_Å": 0.46, "structure_Å": "C 0.26 6.82 4.11; C -0.86 7.69 3.88; C -1.52 7.27 2.75; C -0.81 6.12 2.19; C 0.29 5.86 3.14; C 4.54 5.45 2.73; C 5.33 6.55 2.17; C 6.28 6.91 3.23; C 6.11 6.05 4.29; C 5.02 5.15 3.99; C 2.07 0.14 2.84; C 0.89 -0.57 2.59; C -0.14 0.36 2.20; C 0.46 1.69 2.28; C 1.80 1.52 2.70; C 7.73 2.57 2.33; C 9.10 2.30 2.70; C 9.79 3.50 2.77; C 8.88 4.57 2.50; C 7.61 4.01 2.26; C 2.08 11.00 2.23; C 3.52 10.91 2.33; C 3.88 9.58 2.57; C 2.68 8.80 2.65; C 1.59 9.66 2.49"}}, {"copies": 6, "per_nm²": 4.1, "each_further_copy_eV": {"rev-vdW-DF2": 6.03, "r²SCAN+rVV10": 6.73, "optB88-vdW": 5.79, "RPBE": 8.01, "range": "2.22 eV, 33% of their mean size (0.94 eV without RPBE)", "signs": "agree"}, "mean_of_all_copies_eV": {"rev-vdW-DF2": 5.31, "r²SCAN+rVV10": 6.04, "optB88-vdW": 5.16, "RPBE": 6.87}, "in_rev-vdW-DF2": {"copies_by_their_bonds": {"C to 1 Al": 4, "C to 1 Al (×2)": 2}, "bonds_to_the_slab_Å": {"C–Al": "2.06 to 2.40"}, "to_the_nearest_other_copy_Å": "3.17 to 3.30", "mean_bader_charge_e": -0.7, "work_function_eV": 4.47, "largest_move_of_a_slab_atom_Å": 0.46, "structure_Å": "C 0.57 11.92 2.79; C 1.65 11.07 2.31; C 1.26 9.72 2.70; C 0.04 9.78 3.35; C -0.40 11.13 3.38; C 1.52 2.25 3.40; C 2.59 2.84 4.04; C 2.77 4.15 3.52; C 1.79 4.38 2.56; C 1.00 3.16 2.39; C 7.40 3.55 4.17; C 6.58 3.45 3.07; C 7.03 2.34 2.24; C 8.15 1.75 2.97; C 8.40 2.51 4.09; C 8.15 10.37 4.09; C 7.21 11.47 4.05; C 7.45 12.21 2.92; C 8.52 11.57 2.15; C 8.94 10.43 2.96; C 4.50 8.63 2.57; C 3.78 7.43 2.17; C 4.76 6.38 2.13; C 6.02 6.93 2.41; C 5.84 8.34 2.67; C 10.83 7.42 2.18; C 9.49 7.04 2.28; C 9.46 5.61 2.50; C 10.76 5.15 2.52; C 11.66 6.26 2.27"}}, {"copies": 7, "per_nm²": 4.7, "each_further_copy_eV": {"rev-vdW-DF2": 7.44, "r²SCAN+rVV10": 8.26, "optB88-vdW": 7.32, "RPBE": 9.43, "range": "2.11 eV, 26% of their mean size (0.94 eV without RPBE)", "signs": "agree"}, "mean_of_all_copies_eV": {"rev-vdW-DF2": 5.61, "r²SCAN+rVV10": 6.36, "optB88-vdW": 5.47, "RPBE": 7.23}, "in_rev-vdW-DF2": {"copies_by_their_bonds": {"C to 1 Al": 4, "C to 1 Al (×3)": 2, "C to 1 Cu": 1}, "bonds_to_the_slab_Å": {"C–Al": "2.08 to 2.52", "C–Cu": "2.18"}, "to_the_nearest_other_copy_Å": "3.11 to 3.22", "mean_bader_charge_e": -0.67, "work_function_eV": 4.55, "largest_move_of_a_slab_atom_Å": 0.56, "structure_Å": "C 4.64 4.33 3.49; C 3.65 4.12 4.41; C 2.88 2.96 4.00; C 3.44 2.46 2.85; C 4.55 3.33 2.42; C 5.95 8.68 2.22; C 5.63 7.29 2.14; C 4.19 7.20 2.11; C 3.66 8.48 2.08; C 4.75 9.44 2.10; C 10.60 1.47 2.17; C 11.62 0.47 2.15; C 12.88 1.13 2.22; C 12.66 2.52 2.18; C 11.23 2.75 2.15; C 6.76 -0.76 4.29; C 7.52 0.42 3.91; C 6.98 0.92 2.75; C 5.85 0.08 2.32; C 5.78 -0.96 3.37; C 8.64 3.97 3.43; C 8.06 4.93 2.51; C 8.46 6.24 3.06; C 9.25 6.05 4.17; C 9.36 4.63 4.40; C -2.45 10.82 4.46; C -1.41 10.90 3.57; C -1.70 10.04 2.40; C -3.01 9.45 2.72; C -3.45 9.92 3.93; C 1.35 6.69 3.70; C 0.17 7.50 3.79; C -0.77 6.99 2.90; C -0.20 5.87 2.20; C 1.13 5.69 2.77"}}], "denser_layers": "With 8 copies PET-MAD's relaxations left no such layer: two copies came within bonding distance (53 starts); a copy rose out of contact with the slab (11 starts). DFT didn't try that count. So the last row is where the search ended, and a real layer may saturate before or after it.", "whether_the_methods_agree_on_further_copies": {"margin_eV": 0.05, "on_each_member's_sign": {"agree": 7, "disagree": 0}, "on_each_pair's_order": {"agree": 18, "disagree": 2, "too_close_to_tell": 1}}, "run_times": ["a search for a fragment's layers with the learned potential PET-MAD (218 atoms): 7,733 s on 16 vCPUs (Intel Xeon).", "anneals by molecular dynamics, and relaxations with a learned potential, and not DFT, 7 runs (148 to 208 atoms): 110 to 144 s each on one shared H100.", "relaxations with a learned potential, and not DFT, 7 runs (148 to 208 atoms): 2 to 5 s each on one shared H100.", "rev-vdW-DF2 relaxation of a slab in our DFT code, 31 runs (138 to 208 atoms): 83 to 2,659 s each on 16 vCPUs (AMD EPYC, Intel Xeon).", "rev-vdW-DF2 single point on a slab in our DFT code, with a search for lower electronic states, 7 runs (138 to 188 atoms): 58 to 2,070 s each on 16 vCPUs (AMD EPYC, Intel Xeon).", "r²SCAN+rVV10 single point on a slab in our DFT code, with a search for lower electronic states, 7 runs (138 to 198 atoms): 311 to 544 s each on 16 vCPUs (AMD EPYC, Intel Xeon).", "optB88-vdW single point on a slab in our DFT code, with a search for lower electronic states, 7 runs (138 to 198 atoms): 83 to 354 s each on 16 vCPUs (AMD EPYC, Intel Xeon).", "RPBE single point on a slab in our DFT code, with a search for lower electronic states, 7 runs (138 to 198 atoms): 75 to 314 s each on 16 vCPUs (AMD EPYC, Intel Xeon).", "a run of our DFT code that needed more memory (198 atoms): 897 s on 16 vCPUs (AMD EPYC).", "rev-vdW-DF2 single point on a slab in our DFT code, with a search for lower electronic states, 2 runs (198 to 208 atoms): 463 to 1,672 s each on 32 vCPUs (Intel Xeon).", "r²SCAN+rVV10 single point on a slab in our DFT code, with a search for lower electronic states (208 atoms): 466 s on 32 vCPUs (Intel Xeon).", "optB88-vdW single point on a slab in our DFT code, with a search for lower electronic states (208 atoms): 89 s on 32 vCPUs (Intel Xeon).", "RPBE single point on a slab in our DFT code, with a search for lower electronic states (208 atoms): 100 s on 32 vCPUs (Intel Xeon)."]}